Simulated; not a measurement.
{"formula": "Rb4Ag3NpBr12", "space_group": "Im-3m", "property": "orbital make-up of the electronic states", "method": {"name": "r²SCAN+U (U = 1 eV on Np), with Löwdin's projections of the states", "program": "dft", "known_error": "We haven't tested it with a U on an f shell, and without a U another choice of orbitals often changes a share by 10 to 60% of itself, and typically moves a centre by 0.1 eV, or by 0.3 for an early metal's d and 0.7 for a metal's p."}, "notes": ["The DFT code projects the states on free atoms' orbitals, made orthogonal by Löwdin's method, and our own script averages over energy, so counts and shares are approximate.", "A shell's centre is the mean energy of the middle 80% of its filled states, over all its element's atoms, and its marks are the means around their 10% and 90% points. Its count includes its share of the bonds, so a formally empty shell has one too.", "Energies are from the Fermi level, and states are counted down to −12 eV, or −17 for Rb 4p, Np 6d and Br 4p. A shell may have gaps between its marks, so its centre is a mean and needn't be a level. Weight in a distant band can pull a mark far out, and the centre too.", "The U lowers the filled states of the shell that it acts on and raises the empty ones, so these figures depend on its size.", "In reality the 5f states of Np are much changed by spin–orbit coupling and by correlation, which are left out, so their figures are only a rough guide.", "Densities of states are of both spins, and are converged to about 5%, except beside narrow peaks and in dips. Those at the Fermi level are averaged over about 0.1 eV, so beside a steep edge they take in its tail.", "The empty d shell of Rb isn't projected on, though those of Ca, Sr and Ba are. So the other atoms' figures take in part of that weight, and can read up to about a fifth higher than they would beside one of those three.", "The rest of the states lies in shells that aren't named, such as most elements' outer s, or in no orbital, as between the atoms. Most metals' empty p shells aren't projected on, so their neighbours' counts and shares take in part of that weight.", "The d shell of Np is wide enough to take in part of the neighbours' states, so its weight in the filled states and at the Fermi level can be too high.", "These states are calculated without spin–orbit coupling, which would split Br 4p and Rb 4p.", "The remaining notes are on the crystal's structure and ground state.", "The ground state's moments on neptunium are the spins alone, without the orbital moments that spin–orbit coupling brings. The real moments on neptunium, and their order, may be quite different, or they may vanish.", "r²SCAN+U can choose the wrong magnetic order, or give one to a crystal that really has none."], "caution": "The crystal's structure or ground state is in some doubt; see the notes after the results.", "values": {"filled_shells": {"Rb 4p": {"electrons_per_atom": 6.0, "centre_eV": -10.72, "lower_mark_eV": -10.8, "upper_mark_eV": -10.7}, "Ag 4d": {"electrons_per_atom": 9.8, "centre_eV": -3.03, "lower_mark_eV": -4.2, "upper_mark_eV": -1.4}, "Np 6d": {"electrons_per_atom": 2.3, "centre_eV": null, "lower_mark_eV": null, "upper_mark_eV": -2.3}, "Np 5f": {"electrons_per_atom": 3.9, "centre_eV": -2.12, "lower_mark_eV": -3.2, "upper_mark_eV": -1.3}, "Br 4p": {"electrons_per_atom": 5.5, "centre_eV": -2.46, "lower_mark_eV": -4.2, "upper_mark_eV": -1.1}}, "states_at_the_fermi_level_per_eV_per_atom": 0.17, "mean_states_per_eV_per_atom_in_ranges_from_the_fermi_level": {"−1.5 to 0 eV": 0.63, "−0.3 to 0 eV": 0.18, "0 to 0.3 eV": 0.12, "0 to 1.5 eV": 0.17}, "shares_at_the_fermi_level_percent": {"Br 4p": 63, "Ag 4d": 31, "Np 5f": 1, "the rest": 5}, "states_at_the_fermi_level_per_eV_per_atom_of_its_element": {"Ag 4d": 0.36, "Np 6d": 0.016, "Np 5f": 0.032, "Br 4p": 0.18}}, "structure": {"cell": {"a": 11.087}, "sites": [["Rb", "8c", 0.25, 0.25, 0.25], ["Ag", "6b", 0, 0.5, 0.5], ["Np", "2a", 0, 0, 0], ["Br", "12d", 0.25, 0, 0.5], ["Br", "12e", 0.2466, 0, 0]], "relaxed_in": "r²SCAN+U (U = 1 eV on Np)", "starting_structure": "a calculated one from the Alexandria database"}, "ground_state": {"method": "r²SCAN+U", "program": "dft", "energy_above_hull_meV_per_atom": 33, "magnetic_order": "antiferromagnetic", "kind_of_order_is_decided_in_this_method": false}, "notes_on_the_results": {"notes": ["Part of Np 6d lies far down, among the s bands, which pull its lower mark down to −15.3 eV, and can pull its centre too, which comes out at −5.42 eV, so neither is given as a value.", "Within 1.5 eV of the Fermi level the density of states, per eV and atom and averaged over about 0.1 eV, is highest (1.85) at the lower end of that range. Unaveraged, it is under 0.002, as in a gap or a very light band, from about +1.27 to +1.62 eV.", "The remaining notes are on the crystal's structure and ground state.", "The magnetic order is undecided, since the lowest states are too close to rank with confidence. The spins lie 9.6 Å or more apart and hardly couple, so they would be paramagnetic at all but the lowest temperatures.", "The electrons with a U may settle in several states, and this is the lowest that a search found in this cell.", "The crystal comes out as a metal with its U, which suits insulators: a U favours moments, and an order of charges or orbitals that would open a gap can be missed."]}, "run_times": {"this_property": ["r²SCAN+U single point with density of states (40 atoms, 48 k-points, 320-point k-mesh for the density of states, spin-polarised): 8.1 min on 16 vCPUs (Intel Xeon)."]}}